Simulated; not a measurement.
{"formula": "Bi2CuO4", "space_group": "I4/mmm", "property": "magnetic ordering temperature, exchange couplings and magnons", "method": {"name": "r²SCAN linear response, with a classical Monte Carlo", "program": "The DFT code and UppASD 6.0.2"}, "notes": ["The spins are turned slightly, with all the electrons free to relax, and the energy is mapped on E = −Σ J e·e over pairs of unit vectors, so a positive J favours parallel spins.", "The response leaves out the U with which the crystal was relaxed.", "The Curie–Weiss temperature is much rougher than an ordering temperature, and can have the wrong sign where couplings compete.", "A coupling's neighbours are the number of such pairs that an atom of its first site has, on average.", "With the same couplings, quantum spins S would have mean-field and Curie–Weiss temperatures (S + 1)/S times as large as these classical ones.", "The values leave out spin–orbit coupling.", "The remaining notes are on the crystal's structure and ground state.", "In our tests on ten oxides and oxychlorides of divalent Cu, the gap in r²SCAN with a U missed measured ones by 0.4 eV on average, and was from 1.0 too narrow to 0.4 too wide.", "r²SCAN+U can choose the wrong magnetic order, or give one to a crystal that really has none.", "Where Cu is beyond divalent, the gap and the moments can be false: r²SCAN with a U gave both to LaCuO₃, whose films are paramagnetic metals (Wang et al., arXiv:2504.07369, 2025)."], "caution": "Some of these results are doubtful; see the notes after them.", "structure": {"cell": {"a": 3.934, "c": 12.42}, "sites": [["Bi", "4e", 0, 0, 0.3519], ["Cu", "2a", 0, 0, 0], ["O", "4c", 0, 0.5, 0], ["O", "4d", 0, 0.5, 0.25]], "relaxed_in": "r²SCAN+U (U = 3 eV on Cu)", "starting_structure": "a calculated one from the Alexandria database"}, "values": {"neel_temperature_K": 157, "mean_field_temperature_K": 365, "curie_weiss_temperature_K": -342, "model_keeps_the_order": true, "magnon_bandwidth_meV": 482, "fastest_magnon_speed_km_per_s": 130, "mean_spins_with_what_they_induce_μB": {"Cu": 0.62}, "chief_couplings": [{"pair": "Cu–Cu", "distance_Å": 3.93, "neighbours": 4, "spins": "opposed", "J_meV": -20.2}, {"pair": "Cu–Cu", "distance_Å": 5.56, "neighbours": 4, "spins": "parallel", "J_meV": 7.3}, {"pair": "Cu–Cu", "distance_Å": 7.87, "neighbours": 4, "spins": "parallel", "J_meV": -7.9}, {"pair": "Cu–Cu", "distance_Å": 8.79, "neighbours": 8, "spins": "opposed", "J_meV": -1.6}, {"pair": "Cu–Cu", "distance_Å": 8.79, "neighbours": 16, "spins": "half opposed", "J_meV": 0.0}, {"pair": "Cu–Cu", "distance_Å": 11.13, "neighbours": 4, "spins": "parallel", "J_meV": 3.0}]}, "measured": ["Measured on CuBi2O4 (P4/ncc): Néel temperature 42 K (by neutron diffraction).", "Measured on Bi2CuO4 (P4/ncc): Néel temperature 44 K."], "ground_state": {"method": "r²SCAN+U", "program": "dft", "energy_above_hull_meV_per_atom": 121, "magnetic_order": "antiferromagnetic"}, "notes_on_the_results": {"notes": ["In this calculation it is an insulator, with a gap of 0.37 eV. That is judged on a k-mesh, between whose points so narrow a gap may close.", "All of one atom's couplings add up to: Cu +94.2 meV. In such a sum each counts as positive where it favours this order. The model fades them out between 7 and 14 Å, and each sum is of the faded ones, though the chief couplings are given whole. In the model, parallel spins lie 91 meV per spin above this order, with the structure held.", "In the model this order is stable against every small turn, so no spiral, canting or other order lies lower.", "In one direction its order has next to no stiffness, since its layers or chains are hardly coupled or since couplings cancel, and a lone layer or chain of such spins never quite orders. So the Monte Carlo's figure is only an estimate: the temperature at which the order spreads across the finite sample that was simulated, or across one of its layers. Whether and where the real crystal orders would depend on its anisotropy and on quantum fluctuations, which are left out.", "The magnons are from linear spin-wave theory without anisotropy. The long waves' speed in the slowest direction couldn't be settled. The highest magnons lie above this calculation's gap of about 0.37 eV, though the theory assumes that they lie far below the electrons' own excitations. So their bandwidth may be far too high.", "The response is on a k-mesh of 162 points, with a smearing of 0.05 eV.", "On Cu, r²SCAN's magnons are probably too high, as Sr₂CuO₂Cl₂'s are by nearly half.", "The remaining notes are on the crystal's structure and ground state.", "The crystal lies 121 meV per atom above another structure of this formula, a measured one (COD 1006031) in space group P4/ncc."]}, "run_times": {"this_property": ["r²SCAN single point (14 atoms, 96 k-points, spin-polarised, light settings): 23 s on 4 vCPUs (AMD EPYC).", "r²SCAN single point with exchange couplings (14 atoms, 162 k-points, spin-polarised): 71 s on 16 vCPUs (Intel Xeon).", "UppASD, classical Heisenberg Monte Carlo temperature scan with the model's ground state and spin waves (2 spins and 118 couplings per cell, supercells of some thousands of spins): 3.0 min on 2 vCPUs (AMD EPYC).", "Together these used 26 vCPU-minutes."]}}